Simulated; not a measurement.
{"formula": "MnAl3", "space_group": "Pmmn", "property": "plasma frequency and Fermi velocity", "method": {"name": "r²SCAN", "program": "The DFT code and BoltzTraP2 26.3.1", "known_error": "In our tests on 28 metals, its plasma frequencies missed the measured ones by 13% in the median and were mostly too high, most of all in the magnets Fe and FeSn, at 1.7 and 2.6 times the measured."}, "notes": ["BoltzTraP2 interpolated the bands from 1044 irreducible k-points. The sums over the Fermi surface are at 300 K, without spin–orbit coupling. The plasma frequency is Drude's, unscreened. All electrons are taken to have one mean free path λ, which isn't calculated. Correlations that make electrons heavier are left out.", "These are the figures of the magnetic order that is given, and can change much with that order.", "The remaining notes are on the crystal's structure and ground state.", "r²SCAN can give a metal moments that are too large, or that the real one lacks, and can choose the wrong order."], "caution": "The crystal's structure or ground state is in some doubt; see the notes after the results.", "structure": {"origin_choice": 2, "cell": {"a": 4.583, "b": 5.268, "c": 4.754}, "sites": [["Mn", "2a", 0.25, 0.25, 0.1501], ["Al", "2b", 0.25, 0.75, 0.1459], ["Al", "4e", 0.25, 0.0009, 0.6585]], "relaxed_in": "r²SCAN", "starting_structure": "a calculated one from the Alexandria database"}, "values": {"plasma_frequency_eV": 2.08, "rms_fermi_velocity_1e5_m_per_s": 3.28, "resistivity_times_mean_free_path_1e-16_ohm_m2": 41.8, "lowest_plasma_frequency_eV": 1.27, "highest_plasma_frequency_eV": 2.73, "resistivity_times_mean_free_path_along_best_axis_1e-16_ohm_m2": 28.8, "resistivity_times_mean_free_path_along_worst_axis_1e-16_ohm_m2": 82.6}, "ground_state": {"method": "r²SCAN", "program": "dft", "energy_above_hull_meV_per_atom": 20, "magnetic_order": "antiferromagnetic"}, "notes_on_the_results": {"notes": ["The plasma frequency is 2.73 eV along a, 1.99 along b and 1.27 along c, with a root mean square of 2.08. On their own k-mesh, these sums have 0.22 states per eV and atom at the Fermi level.", "The resistivity times λ is 28.8 × 10⁻¹⁶ Ω m² along a, 40.0 along b and 82.6 along c, with a harmonic mean of 41.8.", "The remaining notes are on the crystal's structure and ground state.", "Another structure of this formula, one built by analogy with a form of CrAl₃, in space group I4/mmm, lies 16 meV per atom below the crystal."]}, "run_times": {"this_property": ["r²SCAN single point with band energies, 8 runs (16 atoms, 392 k-points, spin-polarised): from 15 s (bands at 165 k-points) to 29 s (bands at 320 k-points) on 16 vCPUs (AMD EPYC), summing to 3.0 min.", "BoltzTraP2, band interpolation and Boltzmann transport, 4 runs (16 atoms, 14 bands): from 4 s (69 irreducible k-points) to 11 s (1,044 irreducible k-points) on 4 vCPUs (AMD EPYC), summing to 25 s.", "Together these used 50 vCPU-minutes."]}}